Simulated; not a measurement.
{"formula": "Mn2NbGa", "space_group": "P4/mmm", "property": "orbital make-up of the electronic states", "method": {"name": "r²SCAN, with Löwdin's projections of the states", "program": "our DFT code", "known_error": "In our tests on 61 crystals, our DFT code and VASP agreed within 0.05 eV on a centre and 1 point on a share nine times in ten, but another choice of orbitals often changes a share by 10 to 60% of itself, and typically moves a centre by 0.1 eV, or by 0.3 for an early metal's d and 0.7 for a metal's p."}, "notes": ["Our DFT code projects the states on free atoms' orbitals, made orthogonal by Löwdin's method, and our own script averages over energy, so counts and shares are approximate.", "A shell's centre is the mean energy of the middle 80% of its filled states, over all its element's atoms, and its marks are the means around their 10% and 90% points. Its count includes its share of the bonds, so a formally empty shell has one too.", "Energies are from the Fermi level, and states are counted down to −12 eV, or −17 for Nb 4d, Ga 4s and Ga 4p. A shell may have gaps between its marks, so its centre is a mean and needn't be a level. Weight in a distant band can pull a mark far out, and the centre too.", "Densities of states are of both spins, and are converged to about 5%, except beside narrow peaks and in dips. Those at the Fermi level are averaged over about 0.1 eV, so beside a steep edge they take in its tail.", "The rest of the states lies in shells that aren't named, such as most elements' outer s, or in no orbital, as between the atoms. Most metals' empty p shells aren't projected on, so their neighbours' counts and shares take in part of that weight.", "The remaining notes are on the crystal's structure and ground state.", "r²SCAN can give a metal moments that are too large, or that the real one lacks, and can choose the wrong order.", "r²SCAN's large moments on Mn made several metals' volumes over 5% too large in our tests."], "caution": "The crystal's structure or ground state is in some doubt; see the notes after the results.", "structure": {"cell": {"a": 3.289, "c": 5.616}, "sites": [["Mn", "2g", 0, 0, 0.255], ["Nb", "1c", 0.5, 0.5, 0], ["Ga", "1d", 0.5, 0.5, 0.5]], "relaxed_in": "r²SCAN", "starting_structure": "a calculated one from the Alexandria database"}, "values": {"filled_shells": {"Mn 3d": {"electrons_per_atom": 5.6, "centre_eV": -3.03, "lower_mark_eV": -4.4, "upper_mark_eV": -1.3}, "Nb 4d": {"electrons_per_atom": 4.4, "centre_eV": -2.58, "lower_mark_eV": -4.6, "upper_mark_eV": -0.9}, "Ga 4s": {"electrons_per_atom": 1.3, "centre_eV": -7.32, "lower_mark_eV": -9.5, "upper_mark_eV": -3.0}, "Ga 4p": {"electrons_per_atom": 2.6, "centre_eV": -3.55, "lower_mark_eV": -7.0, "upper_mark_eV": -1.0}}, "states_at_the_fermi_level_per_eV_per_atom": 0.58, "mean_states_per_eV_per_atom_in_ranges_from_the_fermi_level": {"−1.5 to 0 eV": 0.56, "−0.3 to 0 eV": 0.39, "0 to 0.3 eV": 0.66, "0 to 1.5 eV": 0.98}, "shares_at_the_fermi_level_percent": {"Mn 3d": 63, "Nb 4d": 15, "Ga 4p": 14, "Ga 4s": 2, "the rest": 7}, "states_at_the_fermi_level_per_eV_per_atom_of_its_element": {"Mn 3d": 0.73, "Nb 4d": 0.34, "Ga 4s": 0.036, "Ga 4p": 0.32}}, "ground_state": {"method": "r²SCAN", "program": "our DFT code", "energy_above_hull_meV_per_atom": 84, "magnetic_order": "antiferromagnetic"}, "notes_on_the_results": {"notes": ["Within 1.5 eV of the Fermi level the density of states, per eV and atom and averaged over about 0.1 eV, is highest (1.42) at +0.90 eV. Within 1.5 eV of the Fermi level it is lowest (0.27) at −0.30 eV.", "The remaining notes are on the crystal's structure and ground state.", "Another structure of this formula, one from the Materials Project in space group Fm-3m, lies 33 meV per atom below the crystal."]}, "run_times": {"this_property": ["Our DFT code, r²SCAN single point with density of states (8 atoms, 484 k-points, 2,400-point k-mesh for the density of states, spin-polarised): 21 s on 16 vCPUs (Intel Xeon)."]}}